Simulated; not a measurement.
{"formula": "Ba(O2)5", "space_group": "P4/mcc", "property": "a calculation that gave no result", "of": {"calculation": "the electrons' response", "settings": {"functional": "hse06"}}, "method": {"name": "the electrons' response in HSE06, for the crystal as relaxed in r²SCAN+rVV10", "program": "dft"}, "notes": ["The remaining notes are on the crystal's structure and ground state.", "Where the moments lie on non-metals, the gap in r²SCAN+rVV10 can be far narrower than a hybrid functional's.", "r²SCAN+rVV10 can choose the wrong magnetic order, or give one to a crystal that really has none."], "caution": "The crystal's structure or ground state is in some doubt; see the notes after the results.", "structure": {"cell": {"a": 5.759, "c": 10.014}, "sites": [["Ba", "2a", 0, 0, 0.25], ["O", "4h", 0.5, 0.5, 0.0601], ["O", "16n", 0.0413, 0.3994, 0.1014]], "relaxed_in": "r²SCAN+rVV10", "starting_structure": "a calculated one from the Materials Project"}, "ground_state": {"method": "r²SCAN+rVV10", "program": "dft", "energy_above_hull_meV_per_atom": 168, "magnetic_order": "ferrimagnetic", "kind_of_order_is_decided_in_this_method": false}, "notes_on_the_results": {"notes": ["The electrons, or their response, did not reach self-consistency.", "The remaining notes are on the crystal's structure and ground state.", "The magnetic order is undecided, since the lowest states are too close to rank with confidence.", "The gap depends on the order: in r²SCAN+rVV10 and on the same k-points, another state, with opposed spins and no net moment, has a gap that is 0.15 eV wider."]}, "run_times": {"this_calculation": ["HSE06 single point (22 atoms, 36 k-points, spin-polarised): 46 s on 16 vCPUs (AMD EPYC).", "HSE06 DFPT permittivity and Born charges with their ground state, stopped by an error, 2 runs (22 atoms, 36 k-points, spin-polarised): 9.8 to 10 min each on 32 vCPUs (AMD EPYC).", "Together these used 11 vCPU-hours."]}}